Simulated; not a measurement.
{"formula": "VMnAs", "space_group": "P4/nmm", "property": "core-level shift in X-ray photoemission", "of": {"line": "As 3d", "reference": "arsenic, in space group 166"}, "method": {"name": "r²SCAN without spin–orbit coupling, with a core electron lifted to the Fermi level on one atom in a supercell of 48 atoms, and the valence electrons relaxed (ΔSCF). Our own script subtracts the reference crystal's result", "program": "VASP 6.6.1", "known_error": "Our only tests on magnets were ten lines of Fe, Co, Ni, NiO, Co₃Sn₂S₂, CuBi₂O₄ and VN (to which r²SCAN gives moments), of which divalent Cu's lay 1.5 eV below the measured one, and the others from 0.7 below to 0.4 above, while in ionic oxides without moments most lines were about 1 eV too high."}, "notes": ["A positive shift is a higher binding energy than the reference's. The initial-state part is from the level's depth in the ground state, and the screening part is positive where the hole is screened less well than in the reference. Satellites, vibrations and surfaces are left out.", "The level's depth is from the crystal's own cell, and the screening part from two runs of the supercell with the same settings, with the hole and without. There the hole's atom is a species of its own, and the others may have softer PAW files.", "The reference was calculated at its measured structure.", "The remaining notes are on the crystal's structure and ground state.", "r²SCAN can give a metal moments that are too large, or that the real one lacks, and can choose the wrong order.", "r²SCAN's large moments on Mn made several metals' volumes over 5% too large in our tests."], "caution": "Some of these results are doubtful; see the notes after them.", "values": {"binding_energy_from_the_fermi_level_eV": 41.15, "binding_energy_shift_eV": -0.55, "initial_state_part_eV": -0.58, "screening_part_eV": 0.03, "counted_from": "the Fermi level", "reference_counted_from": "the Fermi level"}, "structure": {"origin_choice": 2, "cell": {"a": 3.723, "c": 6.461}, "sites": [["V", "2a", 0.75, 0.25, 0], ["Mn", "2c", 0.25, 0.25, 0.3411], ["As", "2c", 0.25, 0.25, 0.7308]], "relaxed_in": "r²SCAN", "starting_structure": "a measured one from the Crystallography Open Database"}, "ground_state": {"method": "r²SCAN", "program": "our DFT code", "energy_above_hull_meV_per_atom": 0, "magnetic_order": "antiferromagnetic"}, "notes_on_the_results": {"notes": ["The spins were started in the crystal's antiferromagnetic order. The reference, arsenic, is calculated with no moments allowed, so any shift includes what the moments themselves do.", "In the supercell of the reference, arsenic, the hole raises the Fermi level by 0.2 eV, so these energies may all be too low by up to that much.", "The remaining notes are on the crystal's structure and ground state.", "Learned potentials relaxed some other structures of this formula and put them higher, and DFT didn't calculate them, so one may still be lower."]}, "run_times": {"this_property": ["VASP, r²SCAN ground state with its core levels, 2 runs: 33 s (2 atoms, 5,488 k-points) and 1.8 min (6 atoms, 968 k-points, spin-polarised) on 16 vCPUs.", "VASP, r²SCAN ΔSCF core-level binding energy from a ground state and a core-hole run, 2 runs: 2.6 min (32 atoms, 28 k-points) and 16 min (48 atoms, 45 k-points, spin-polarised) on 16 vCPUs (AMD EPYC).", "Together these used 5.7 vCPU-hours.", "Its runs, timed or not, include those on its reference."]}}